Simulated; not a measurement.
{"formula": "SrSc2O4", "space_group": "Fd-3m", "property": "electric field gradients and quadrupole couplings", "method": {"name": "r²SCAN", "program": "dft", "known_error": "In our tests on 74 crystals, 83 quadrupole couplings of various elements lay typically 10% from the measured ones, and within 25% four times in five, though small ones can be far off."}, "notes": ["The gradients are for atoms at rest. Vzz is the tensor's principal value of largest size. A coupling is the size of eQVzz/h, for the isotope's tabulated quadrupole moment Q (Stone, IAEA, INDC(NDS)-0833, 2021).", "The remaining notes are on the crystal's structure and ground state.", "The gap in r²SCAN is typically 20 to 30% too narrow, by our tests."], "caution": "The crystal's structure or ground state is in some doubt; see the notes after the results.", "values": {"sites": {"Sr": {"Vzz_1e21_V_per_m2": 0.0}, "Sc": {"Vzz_1e21_V_per_m2": -4.47, "asymmetry": 0.0, "Vzz_axis": "along ⟨111⟩", "isotope": "45Sc", "quadrupole_coupling_size_MHz": 23.8, "highest_NQR_line_MHz": 5.1}, "O": {"Vzz_1e21_V_per_m2": -3.1, "asymmetry": 0.0, "isotope": "17O", "quadrupole_coupling_size_MHz": 1.92, "highest_NQR_line_MHz": 0.575}}}, "structure": {"origin_choice": 2, "cell": {"a": 9.255}, "sites": [["Sr", "8a", 0.125, 0.125, 0.125], ["Sc", "16d", 0.5, 0.5, 0.5], ["O", "32e", 0.2701, 0.2701, 0.2701]], "relaxed_in": "r²SCAN", "starting_structure": "a calculated one from the Materials Project"}, "ground_state": {"method": "r²SCAN", "program": "dft", "energy_above_hull_meV_per_atom": 63, "magnetic_order": "none"}, "notes_on_the_results": {"notes": ["Among the atoms of Sc, Vzz lies along 4 different directions.", "The remaining notes are on the crystal's structure and ground state.", "The crystal lies 63 meV per atom above another structure of this formula, one from the Materials Project in space group Pnma."]}, "run_times": {"this_property": ["r²SCAN single point with electric field gradients (14 atoms, 6×6×6 k-mesh): 6 s on 4 vCPUs (AMD EPYC)."]}}